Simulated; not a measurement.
{"property": "hyperfine couplings of a paramagnetic defect, as ESR and ENDOR would see them", "host": "wurtzite AlN", "formula": "AlN", "defect": "P on a site of Al", "symbol": "P_Al", "charge": -1, "spin_S": "1/2", "method": "Every coupling is calculated by DFT, and not measured, in the plane-wave PAW program VASP 6.6.1 (a patched build), with the tensors as in Szász, Hornos, Marsman and Gali (Phys. Rev. B 88, 075202). Each is under its method's name: the screened hybrid HSE06; DD-PBE0, an unscreened hybrid with a share of 1/ε∞ = 0.236 of exact exchange (with ε∞ from r²SCAN in our DFT code); the meta-GGA r²SCAN; or the GGA PBEsol. With less exact exchange a trapped carrier tends to spread further. The cell has 160 sites, on r²SCAN's lattice from our DFT code, with the Γ point alone, a cutoff of 400 eV and the PAW files Al_GW, N and P_GW. The starting structure and the spin came from an earlier search over sites, shapes and spins, in r²SCAN and HSE06 in our DFT code. HSE06 relaxed it at that spin, aiming at forces under 0.05 eV/Å. Each method was then made self-consistent at that one structure and spin, from HSE06's orbitals. To show the one k-point's error, which is probably smaller in the hybrids, PBEsol was also run on a 2×2×2 Monkhorst–Pack mesh. The contact term includes VASP's perturbative term for the core's polarisation at N, which VASP finds with a GGA's potential in every method. It leaves out the frozen core's polarisation at Al and P. The calculation is scalar-relativistic, with no spin–orbit coupling, and so has no g shift and no orbital term. It has no vibrations either. Nuclear spins, moments and abundances are from EasySpin's table, after Stone (IAEA INDC(NDS)-0658 and 0650).", "lab_check": "For nuclei other than transition-metal guests' own, the method passed its check against 73 measured couplings of 45 centres: HSE06's median error in a coupling's size was 7%, with 65 within 30%. DD-PBE0's was 7%, r²SCAN's 10% and PBEsol's 19%. HSE06's median error in 16 measured quadrupole couplings' sizes was 8%, and 58 of 71 centres had the point group of their source's model. Signs weren't checked, and many of the measured values were read from abstracts or from others' tables. Another 8 measured centres have no finished calculation.", "known_error": "In tests in HSE06 on a few centres, the largest coupling of the atom with the most spin changed by up to 7% in a cell twice as large (5 centres, in SiC, AlN, Si₃N₄ and HfO₂), by up to 3% with a higher cutoff and finer grids (9 centres), and by under 1% when relaxed further (10). In the first two of those tests, weaker couplings changed by up to 11% and 6%. All of those were at the Γ point. For five more centres in smaller cells of InGaZnO₄, In₂O₃ and ZnO, three of them at a mean-value point, the higher cutoff and finer grids changed none by over 4%. In narrower gaps the spin reaches further, and the errors are larger: for Se⁺ in Si, in PBEsol, 512 sites on a mesh changed the nearest Si's coupling by about 20%, and a weaker one by over a factor of two. Each PAW file was tested on a few small radicals or free ions, against all-electron X2C in PySCF in the same functional, with the coupling's operator by our own code. Each isotope below has VASP's error in a for the worst test with s-like spin, and for the worst with pure p or d spin, whose a comes from polarisation alone, where there was such a test. Those errors are percentages of the all-electron HSE06 value, and a positive one lies on the side away from zero. With p or d spin, much of r²SCAN's and PBEsol's difference from HSE06 in a is this error in the core's treatment, so b and the atoms' spins compare the functionals more fairly. The field gradients weren't tested in that way. Quadrupole couplings of B, Zn, Ga, Ge and In may be somewhat off. Searching 47 defects again, with three times the random moves, found a state that was over 0.1 eV lower at 5 of their 154 stable charges (3%), all in oxides.", "definitions": "Couplings are for H = S·A·I, with the state's whole spin S, and include the sign of the isotope's magnetic moment. The isotropic part a is the contact term. The axial part b is half of the dipolar principal value of largest size, so an axial tensor has a + 2b along its axis and a − b across it. At g = 2, 28.0 MHz splits a line by 1 mT. Vzz is the electric field gradient's principal value of largest size, and η is |Vxx − Vyy|/|Vzz|. In the methods other than HSE06, b and Vzz are from the principal values whose axes lie nearest to HSE06's. An atom's spin is the net spin, in electrons, of all the space that is nearer to it than to any other atom, so a vacancy's is shared among its neighbours. The parts by angular momentum are those within its PAW sphere, which misses much of a diffuse orbital and can take in some of a neighbour's. Places are in Å from the defect's middle. They and the axes are in the Cartesian frame of the primitive cell below. A small v is a vacancy.", "notes": ["In the search this charge was never the lowest, at any Fermi level in the gap, so it would be seen only out of equilibrium, as after light or irradiation.", "The quadrupole coupling of Al may be somewhat too small, through its PAW file."], "structure_in_HSE06": {"in_words": "One P lies 0.47 Å from a 4-fold site of Al, with 2 N at 1.77 Å. Of the host's other atoms, these have drawn together: Al–N from 3.08 to 2.03 Å.", "atoms_as_element_x_y_z_spin": ["P 0.00 0.00 0.00 0.50", "N -1.15 -1.08 -0.80 0.05", "N 0.35 1.54 -0.81 0.05", "N 2.08 -1.21 -0.76 0.17", "N 0.42 -0.25 2.63 0.00"]}, "spin_on_all_atoms_by_element": {"HSE06": {"Al": 0.14, "N": 0.36, "P": 0.5}, "DD-PBE0": {"Al": 0.14, "N": 0.36, "P": 0.5}, "r²SCAN": {"Al": 0.14, "N": 0.37, "P": 0.49}, "PBEsol": {"Al": 0.16, "N": 0.38, "P": 0.46}, "PBEsol on the mesh": {"Al": 0.16, "N": 0.38, "P": 0.46}}, "isotopes": {"³¹P": {"I": "1/2", "γ/2π_MHz/T": 17.251, "natural_abundance_percent": 100.0, "tests_on_radicals": {"with s-like spin": {"all_electron_a_in_HSE06_MHz": 1159, "VASP's_error_percent": {"HSE06": 2, "r²SCAN": -4, "PBEsol": 3}}, "with pure p spin": {"all_electron_a_in_HSE06_MHz": 131, "VASP's_error_percent": {"HSE06": 14, "r²SCAN": -21, "PBEsol": 31}}, "VASP's_error_in_b_in_HSE06_percent": -1}}, "¹⁴N": {"I": "1", "γ/2π_MHz/T": 3.078, "Q_barn": 0.02044, "natural_abundance_percent": 99.632, "tests_on_radicals": {"with s-like spin": {"all_electron_a_in_HSE06_MHz": 127, "VASP's_error_percent": {"HSE06": 2, "r²SCAN": 13, "PBEsol": 5}}, "with pure p spin": {"all_electron_a_in_HSE06_MHz": 26.2, "VASP's_error_percent": {"HSE06": 6, "r²SCAN": 67, "PBEsol": 22}}, "VASP's_error_in_b_in_HSE06_percent": 3}}, "²⁷Al": {"I": "5/2", "γ/2π_MHz/T": 11.103, "Q_barn": 0.1466, "natural_abundance_percent": 100.0, "tests_on_radicals": {"with s-like spin": {"all_electron_a_in_HSE06_MHz": 640, "VASP's_error_percent": {"HSE06": -1, "r²SCAN": -5, "PBEsol": 0}}, "with pure p spin": {"all_electron_a_in_HSE06_MHz": -118, "VASP's_error_percent": {"HSE06": 4, "r²SCAN": 11, "PBEsol": -4}}, "VASP's_error_in_b_in_HSE06_percent": 0}}}, "about_the_shells": "No symmetry was imposed on the runs. The approximate point group has those of the crystal's operations that keep the nearby atoms within 0.07 Å (0.2 Å in a flexible network, if its bonds match), and the main spins and their couplings within 15%, in HSE06 or on a mesh if one was run. Spins and tensors are averaged over it, since the supercell and its k-point often have less symmetry than the defect. Where they split like nuclei by more than that, the group found is too low. A shell is the nuclei of one element that lie about as far from the defect's middle and whose principal values match within about 5% of the largest, by symmetry or by chance. Its values are their mean, and its place, neighbours and axis are those of one of them. Only the defect's own atoms, those with the most spin and the most strongly coupled are given, and none that lies nearly as close to the defect's image in the next cell. The values are for one frozen structure, whose spin can be gathered on fewer atoms than ESR finds. A real centre that hops or tunnels between like distortions shows their average, and one on another of the host's sites may differ.", "approximate_point_group": "Cs", "shells": [{"nucleus": "³¹P", "count": 1, "role": "the defect's own and the one with the most spin in HSE06", "place_Å": "0.00 0.00 0.00", "neighbours": "2 N at 1.77 Å", "spin_on_each_atom": {"HSE06": 0.502, "DD-PBE0": 0.501, "r²SCAN": 0.492, "PBEsol": 0.461, "PBEsol on the mesh": 0.461}, "spin_in_its_sphere_in_HSE06": {"s": 0.028, "p": 0.3, "d": 0.01}, "isotropic_a_MHz": {"HSE06": 492, "DD-PBE0": 483, "r²SCAN": 578, "PBEsol": 435, "PBEsol on the mesh": 423}, "axial_b_MHz": {"HSE06": 225, "DD-PBE0": 224, "r²SCAN": 220, "PBEsol": 200, "PBEsol on the mesh": 200}, "principal_values_in_HSE06_MHz": [941, 282, 252], "axis_of_b_in_HSE06": "0.85 -0.49 -0.19"}, {"nucleus": "¹⁴N", "count": 1, "place_Å": "2.08 -1.21 -0.76", "from_the_nearest_atom_with_the_most_spin_Å": 2.52, "neighbours": "3 Al at 1.82 to 1.83 Å", "spin_on_each_atom": {"HSE06": 0.169, "DD-PBE0": 0.168, "r²SCAN": 0.174, "PBEsol": 0.167, "PBEsol on the mesh": 0.167}, "spin_in_its_sphere_in_HSE06": {"s": 0.018, "p": 0.107}, "isotropic_a_MHz": {"HSE06": 50.2, "DD-PBE0": 50.0, "r²SCAN": 54.6, "PBEsol": 44.5, "PBEsol on the mesh": 42.9}, "core's_part_of_a_in_HSE06_MHz": -7.21, "axial_b_MHz": {"HSE06": 7.89, "DD-PBE0": 7.88, "r²SCAN": 8.23, "PBEsol": 7.4, "PBEsol on the mesh": 7.48}, "principal_values_in_HSE06_MHz": [66.0, 42.4, 42.3], "axis_of_b_in_HSE06": "0.78 -0.45 -0.43", "quadrupole_coupling_eQVzz/h_MHz": {"HSE06": 0.65, "DD-PBE0": 0.64, "r²SCAN": 0.72, "PBEsol": 0.74, "PBEsol on the mesh": 0.74}, "η_in_HSE06": 0.36}, {"nucleus": "²⁷Al", "count": 2, "place_Å": "-1.16 4.26 2.42", "from_the_nearest_atom_with_the_most_spin_Å": 5.03, "neighbours": "4 N at 1.88 to 1.90 Å", "spin_on_each_atom": {"HSE06": 0.003, "DD-PBE0": 0.003, "r²SCAN": 0.003, "PBEsol": 0.003, "PBEsol on the mesh": 0.003}, "spin_in_its_sphere_in_HSE06": {"s": 0.001, "p": 0.001}, "isotropic_a_MHz": {"HSE06": 9.65, "DD-PBE0": 9.74, "r²SCAN": 10.5, "PBEsol": 11.6, "PBEsol on the mesh": 10.6}, "axial_b_MHz": {"HSE06": 0.66, "DD-PBE0": 0.66, "r²SCAN": 0.7, "PBEsol": 0.68, "PBEsol on the mesh": 0.7}, "principal_values_in_HSE06_MHz": [11.0, 9.01, 8.97], "axis_of_b_in_HSE06": "0.03 0.96 0.26", "quadrupole_coupling_eQVzz/h_MHz": {"HSE06": 1.6, "DD-PBE0": 1.6, "r²SCAN": 1.59, "PBEsol": 1.56, "PBEsol on the mesh": 1.55}, "η_in_HSE06": 0.48}, {"nucleus": "²⁷Al", "count": 2, "place_Å": "1.94 2.41 -0.09", "from_the_nearest_atom_with_the_most_spin_Å": 3.09, "neighbours": "4 N at 1.87 to 1.94 Å", "spin_on_each_atom": {"HSE06": 0.005, "DD-PBE0": 0.005, "r²SCAN": 0.006, "PBEsol": 0.006, "PBEsol on the mesh": 0.006}, "spin_in_its_sphere_in_HSE06": {"s": 0.001, "p": 0.001, "d": 0.001}, "isotropic_a_MHz": {"HSE06": 6.6, "DD-PBE0": 6.66, "r²SCAN": 7.29, "PBEsol": 7.87, "PBEsol on the mesh": 6.87}, "axial_b_MHz": {"HSE06": 0.69, "DD-PBE0": 0.69, "r²SCAN": 0.73, "PBEsol": 0.68, "PBEsol on the mesh": 0.67}, "principal_values_in_HSE06_MHz": [7.98, 6.13, 5.69], "axis_of_b_in_HSE06": "0.46 0.59 0.67", "quadrupole_coupling_eQVzz/h_MHz": {"HSE06": 3.88, "DD-PBE0": 3.89, "r²SCAN": 3.73, "PBEsol": 3.82, "PBEsol on the mesh": 3.78}, "η_in_HSE06": 0.77}, {"nucleus": "²⁷Al", "count": 2, "place_Å": "1.97 -2.89 -0.09", "from_the_nearest_atom_with_the_most_spin_Å": 3.5, "neighbours": "4 N at 1.82 to 1.91 Å", "spin_on_each_atom": {"HSE06": 0.002, "DD-PBE0": 0.002, "r²SCAN": 0.002, "PBEsol": 0.004, "PBEsol on the mesh": 0.003}, "spin_in_its_sphere_in_HSE06": {"s": -0.001, "d": 0.001}, "isotropic_a_MHz": {"HSE06": -7.06, "DD-PBE0": -6.99, "r²SCAN": -8.04, "PBEsol": -5.95, "PBEsol on the mesh": -6.3}, "axial_b_MHz": {"HSE06": -0.42, "DD-PBE0": -0.42, "r²SCAN": -0.42, "PBEsol": -0.48, "PBEsol on the mesh": -0.45}, "principal_values_in_HSE06_MHz": [-7.9, -6.97, -6.3], "quadrupole_coupling_eQVzz/h_MHz": {"HSE06": -6.67, "DD-PBE0": -6.67, "r²SCAN": -6.45, "PBEsol": -6.38, "PBEsol on the mesh": -6.39}, "η_in_HSE06": 0.19}, {"nucleus": "²⁷Al", "count": 2, "caution": "Some of these results are doubtful; see the notes after them.", "place_Å": "6.63 -0.23 -0.08", "from_the_nearest_atom_with_the_most_spin_Å": 6.63, "neighbours": "4 N at 1.87 to 1.90 Å", "spin_on_each_atom": {"HSE06": 0.002, "DD-PBE0": 0.002, "r²SCAN": 0.002, "PBEsol": 0.003, "PBEsol on the mesh": 0.002}, "isotropic_a_MHz": {"HSE06": 6.6, "DD-PBE0": 6.66, "r²SCAN": 7.33, "PBEsol": 8.95, "PBEsol on the mesh": 4.63}, "axial_b_MHz": {"HSE06": 0.22, "DD-PBE0": 0.22, "r²SCAN": 0.25, "PBEsol": 0.27, "PBEsol on the mesh": 0.3}, "principal_values_in_HSE06_MHz": [7.04, 6.52, 6.23], "axis_of_b_in_HSE06": "0.57 0.66 0.49", "quadrupole_coupling_eQVzz/h_MHz": {"HSE06": 2.03, "DD-PBE0": 2.03, "r²SCAN": 1.99, "PBEsol": 1.96, "PBEsol on the mesh": 1.92}, "η_in_HSE06": 0.77, "notes_on_the_results": {"caution": ["Between the one k-point and the mesh, PBEsol differs by over a third in this shell's largest hyperfine coupling, so every method is rough there."]}}, {"nucleus": "¹⁴N", "count": 2, "place_Å": "-1.15 -1.08 -0.80", "from_the_nearest_atom_with_the_most_spin_Å": 1.77, "neighbours": "1 P at 1.77 Å and 3 Al at 1.88 to 1.95 Å", "spin_on_each_atom": {"HSE06": 0.052, "DD-PBE0": 0.052, "r²SCAN": 0.053, "PBEsol": 0.051, "PBEsol on the mesh": 0.052}, "spin_in_its_sphere_in_HSE06": {"s": 0.001, "p": 0.024}, "isotropic_a_MHz": {"HSE06": 1.71, "DD-PBE0": 1.63, "r²SCAN": 5.08, "PBEsol": -0.3, "PBEsol on the mesh": -0.13}, "core's_part_of_a_in_HSE06_MHz": -2.04, "axial_b_MHz": {"HSE06": 2.49, "DD-PBE0": 2.49, "r²SCAN": 2.44, "PBEsol": 2.34, "PBEsol on the mesh": 2.41}, "principal_values_in_HSE06_MHz": [6.69, -1.2, -0.35], "axis_of_b_in_HSE06": "0.74 -0.61 -0.30", "quadrupole_coupling_eQVzz/h_MHz": {"HSE06": 1.9, "DD-PBE0": 1.9, "r²SCAN": 1.93, "PBEsol": 1.75, "PBEsol on the mesh": 1.73}, "η_in_HSE06": 0.08}, {"nucleus": "¹⁴N", "count": 2, "place_Å": "-1.15 2.46 1.84", "from_the_nearest_atom_with_the_most_spin_Å": 3.29, "neighbours": "4 Al at 1.88 to 1.91 Å", "spin_on_each_atom": {"HSE06": 0.017, "DD-PBE0": 0.017, "r²SCAN": 0.017, "PBEsol": 0.017, "PBEsol on the mesh": 0.017}, "spin_in_its_sphere_in_HSE06": {"s": 0.001, "p": 0.007}, "isotropic_a_MHz": {"HSE06": 4.05, "DD-PBE0": 4.06, "r²SCAN": 4.66, "PBEsol": 3.87, "PBEsol on the mesh": 4.09}, "core's_part_of_a_in_HSE06_MHz": -0.47, "axial_b_MHz": {"HSE06": 0.67, "DD-PBE0": 0.67, "r²SCAN": 0.72, "PBEsol": 0.64, "PBEsol on the mesh": 0.64}, "principal_values_in_HSE06_MHz": [5.38, 3.39, 3.38], "axis_of_b_in_HSE06": "-0.17 0.83 0.53", "quadrupole_coupling_eQVzz/h_MHz": {"HSE06": -0.15, "DD-PBE0": -0.15, "r²SCAN": -0.15, "PBEsol": -0.15, "PBEsol on the mesh": -0.15}, "η_in_HSE06": 0.39}], "agreement_between_methods": {"about": "Each is against HSE06. The overlap is 1 − Σ|s − s′|/Σ(|s| + |s′|) over all atoms, and is 1 where their spins are the same. The counts and the mean are over the shells above that have a principal value of 5 MHz or more in HSE06, and the mean is of the changes' sizes, in the principal value whose axis lies nearest to that of HSE06's largest. DD-PBE0 has nearly HSE06's share of exact exchange in this host, so their agreement is little test.", "DD-PBE0": {"overlap_of_the_atoms'_spins": 1.0, "shells_with_the_same_sign_of_a": "8 of 8", "same_strongest_shell": true, "mean_change_in_the_largest_principal_value_percent": 1}, "r²SCAN": {"overlap_of_the_atoms'_spins": 0.98, "shells_with_the_same_sign_of_a": "8 of 8", "same_strongest_shell": true, "mean_change_in_the_largest_principal_value_percent": 15}, "PBEsol": {"overlap_of_the_atoms'_spins": 0.95, "shells_with_the_same_sign_of_a": "7 of 8", "same_strongest_shell": true, "mean_change_in_the_largest_principal_value_percent": 18}}, "host_crystal": {"space_group": "P6_3mc", "primitive_cell_Å": ["3.1071 0.0000 0.0000", "-1.5536 2.6908 0.0000", "0.0000 0.0000 4.9789"], "supercell_matrix": [[-4, 0, 0], [1, -2, 2], [2, 5, 0]], "nearest_image_Å": 12.4}, "run_times": ["a rough start in PBEsol or PBEsol+U, an HSE06 relaxation, and the couplings in HSE06 and then in the three other methods, and in PBEsol on a mesh, in VASP (160 atoms): 4,162 s on 16 vCPUs (AMD EPYC)."]}